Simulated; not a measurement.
{"formula": "K6GaP5", "space_group": "Pmmn", "property": "refractive index and optical absorption", "method": {"name": "r²SCAN+rVV10 by independent particles, moved to HSE06's gap, without excitons, local fields, phonons or spin–orbit coupling", "program": "dft", "known_error": "In our tests on 54 crystals with direct gaps over 1.2 eV, it missed the refractive index measured below the gap by 3% on average, while Abbe numbers were about a quarter too high, and absorption near the edge was often only half the measured."}, "notes": ["Coordinates of k are in the reciprocal axes of the conventional cell."], "caution": "Some of these results are doubtful; see the notes after them.", "structure": {"origin_choice": 2, "cell": {"a": 5.187, "b": 13.184, "c": 10.054}, "sites": [["K", "2a", 0.25, 0.25, 0.1093], ["K", "2a", 0.25, 0.25, 0.776], ["K", "4e", 0.25, 0.103, 0.4512], ["K", "4e", 0.25, 0.5126, 0.8357], ["Ga", "2b", 0.25, 0.75, 0.4393], ["P", "2b", 0.25, 0.75, 0.663], ["P", "4e", 0.25, 0.6086, 0.3013], ["P", "4e", 0.25, 0.6612, 0.0911]], "relaxed_in": "r²SCAN+rVV10", "starting_structure": "a guess, made by putting other elements into another crystal's structure, and relaxing or resizing it with learned potentials"}, "values": {"refractive_index_at_long_wavelengths": 2.37, "electronic_permittivity": 5.63, "refractive_index_at_589_nm": 2.59, "refractive_index_at_589_nm_by_polarisation": {"along a": 2.23, "along b": 2.44, "along c": 3.05}, "birefringence_at_long_wavelengths": 0.47, "birefringence_at_589_nm": 0.822, "abbe_number": null, "onset_of_direct_absorption_at_1_per_μm_eV": 1.42, "onset_above_band_gap_eV": 0.69, "onset_of_direct_absorption_at_10_per_μm_eV": 2.46, "direct_absorption_at_589_nm_per_μm": 3.0, "efficiency_of_an_ideal_solar_cell_0.5_μm_thick_by_direct_absorption_percent": 12.0}, "ground_state": {"method": "r²SCAN+rVV10", "program": "dft", "energy_above_hull_meV_per_atom": 11, "magnetic_order": "none"}, "notes_on_the_results": {"notes": ["Every transition is moved up by 0.40 eV, which makes the least direct gap 0.73 eV, as in HSE06. That is also its band gap.", "The transition across r²SCAN+rVV10's least direct gap, at the zone-boundary point k = (0, 0, 0.5), is forbidden or nearly so: its Kane energy 2|p|²/m is under 0.01 eV. The first transition at that point whose mean Kane energy is 1 eV or more lies 2.35 eV higher.", "Direct absorption that is under 1 per μm, but can still matter in a thick piece, begins at the least direct gap of 0.73 eV.", "Some polarisation reaches 1 per μm at 1.37 eV, and at 1.73 eV all of them do, a spread of 0.36 eV. By axis, it is first reached at 1.37 eV along a, 1.62 eV along b and 1.73 eV along c. In between, the strongest absorption falls back to 1.5 per μm, at 1.63 eV.", "Up to 8 eV, the mean ε₂, smoothed by 0.1 eV, has peaks of 0.91 at 1.8 eV, 8.0 at 4.3 eV and 8.5 at 5.4 eV.", "Light of 589 nm lies above the direct gap, so the index there is the real part of a complex one, which we haven't tested and which can change fast with the wavelength. The mean index rises by 0.3100 from 656 to 486 nm, for an Abbe number of 5.1, which doesn't count, since the crystal absorbs at or near those wavelengths.", "Sunlight (AM1.5G) offers 59.0 mA/cm² above the band gap of 0.73 eV, of which a film 500 nm thick on a mirror, with no reflection at its front, absorbs 29.9. With only the radiative loss of a perfect absorber with that gap, a film's efficiency would be 12.0%. That is as uncertain as the absorption near the edge.", "The shift exceeds the gap that it corrects, so the strength of the absorption near the edge is uncertain. Local fields, which are strong in a molecule or a molecular ion, would lower the index most along its bonds, and can halve the birefringence.", "The onsets share the error of HSE06's gap. In our tests on 27 semiconductors to which it gave under 1 eV, HSE06 missed the measured gap by 0.2 eV on average.", "The remaining notes are on the crystal's structure and ground state.", "In r²SCAN+rVV10, a gap as narrow as this crystal's is often half the real one, or less."]}, "run_times": {"this_property": ["HSE06 single point with band energies (24 atoms, 20 k-points, bands at 6 k-points): 34 s on 32 vCPUs (Intel Xeon).", "r²SCAN+rVV10 single point with independent-particle optics (24 atoms, 60 k-points, 30-point k-mesh for the optics, 214 bands, k·p interpolation between the k-points): 36 s on 16 vCPUs (Intel Xeon).", "r²SCAN+rVV10 single point with independent-particle optics (24 atoms, 60 k-points, 1 k-point for the optics, 31 empty bands): 31 s on 16 vCPUs (Intel Xeon).", "Together these used 36 vCPU-minutes."]}}